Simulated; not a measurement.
{"formula": "In7Bi3", "space_group": "Cmmm", "property": "Bader charges", "method": {"name": "r²SCAN+rVV10, with Bader's analysis of the density", "program": "our DFT code", "known_error": "In our tests on over 100 crystals, our DFT code's and VASP's mean charges of an element differed by 0.01 e in the median, and by about 0.3 e at most, in perchlorates, where our DFT code's match a calculation with all the electrons."}, "notes": ["Sites are numbered by element in the order of the structure's list, and are given only where an element's atoms differ by 0.05 e or more.", "A Bader charge is not an oxidation state: in a salt it's usually smaller, and in an alloy it also counts how the atoms share the space.", "Our own script averages the atoms' charges, and gives any maximum of the density on a bond between two like atoms of a non-metal or metalloid to those atoms.", "Electrons between the atoms, as in an electride, count as an atom's unless the density has a maximum there.", "The values leave out spin–orbit coupling."], "values": {"mean_charges_e": {"In": 0.1, "Bi": -0.24}, "charges_of_unlike_sites_e": {"Bi1": -0.33, "Bi2": -0.2}, "mean_basin_volumes_Å3": {"In": 26.5, "Bi": 32.3}}, "structure": {"cell": {"a": 4.835, "b": 17.602, "c": 6.633}, "sites": [["In", "2a", 0, 0, 0], ["In", "4j", 0, 0.1941, 0.5], ["In", "8n", 0, 0.4037, 0.2525], ["Bi", "2d", 0, 0, 0.5], ["Bi", "4i", 0, 0.1892, 0]], "relaxed_in": "r²SCAN+rVV10", "starting_structure": "a calculated one from the Alexandria database"}, "ground_state": {"method": "r²SCAN+rVV10", "program": "our DFT code", "energy_above_hull_meV_per_atom": 64, "magnetic_order": "none"}, "notes_on_the_results": {"notes": ["The remaining notes are on the crystal's structure and ground state.", "The crystal's relaxation began in space group C2/m with 10 atoms in the primitive cell, and ended within 0.03 Å of the higher symmetry of space group Cmmm."]}, "run_times": {"this_property": ["Our DFT code, r²SCAN+rVV10 single point with Bader charges (10 atoms, 320 k-points): 20 s on 16 vCPUs (AMD EPYC)."]}}